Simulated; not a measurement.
{"formula": "Ti6MnCu", "space_group": "I4/mmm", "property": "orbital make-up of the electronic states", "method": {"name": "r²SCAN, with Löwdin's projections of the states", "program": "our DFT code", "known_error": "In our tests on 61 crystals, our DFT code and VASP agreed within 0.05 eV on a centre and 1 point on a share nine times in ten, but another choice of orbitals often changes a share by 10 to 60% of itself, and typically moves a centre by 0.1 eV, or by 0.3 for an early metal's d and 0.7 for a metal's p."}, "notes": ["Our DFT code projects the states on free atoms' orbitals, made orthogonal by Löwdin's method, and our own script averages over energy, so counts and shares are approximate.", "A shell's centre is the mean energy of the middle 80% of its filled states, over all its element's atoms, and its marks are the means around their 10% and 90% points. Its count includes its share of the bonds, so a formally empty shell has one too.", "Energies are from the Fermi level, and states are counted down to −12 eV, or −17 for Ti 3d. A shell may have gaps between its marks, so its centre is a mean and needn't be a level. Weight in a distant band can pull a mark far out, and the centre too.", "Densities of states are of both spins, and are converged to about 5%, except beside narrow peaks and in dips. Those at the Fermi level are averaged over about 0.1 eV, so beside a steep edge they take in its tail.", "The rest of the states lies in shells that aren't named, such as most elements' outer s, or in no orbital, as between the atoms. Most metals' empty p shells aren't projected on, so their neighbours' counts and shares take in part of that weight."], "caution": "The crystal's structure or ground state is in some doubt; see the notes after the results.", "structure": {"cell": {"a": 4.223, "c": 13.848}, "sites": [["Ti", "4e", 0, 0, 0.2463], ["Ti", "8g", 0, 0.5, 0.1098], ["Mn", "2a", 0, 0, 0], ["Cu", "2b", 0, 0, 0.5]], "relaxed_in": "r²SCAN", "starting_structure": "a calculated one from the Alexandria database"}, "values": {"filled_shells": {"Ti 3d": {"electrons_per_atom": 3.0, "centre_eV": -1.31, "lower_mark_eV": -3.1, "upper_mark_eV": -0.3}, "Mn 3d": {"electrons_per_atom": 6.1, "centre_eV": -1.33, "lower_mark_eV": -2.7, "upper_mark_eV": -0.6}, "Cu 3d": {"electrons_per_atom": 9.6, "centre_eV": -3.75, "lower_mark_eV": -4.1, "upper_mark_eV": -2.5}}, "states_at_the_fermi_level_per_eV_per_atom": 0.83, "mean_states_per_eV_per_atom_in_ranges_from_the_fermi_level": {"−1.5 to 0 eV": 1.45, "−0.3 to 0 eV": 0.91, "0 to 0.3 eV": 0.93, "0 to 1.5 eV": 1.08}, "shares_at_the_fermi_level_percent": {"Ti 3d": 80, "Mn 3d": 5, "Cu 3d": 2, "the rest": 14}, "states_at_the_fermi_level_per_eV_per_atom_of_its_element": {"Ti 3d": 0.89, "Mn 3d": 0.31, "Cu 3d": 0.11}}, "ground_state": {"method": "r²SCAN", "program": "our DFT code", "energy_above_hull_meV_per_atom": 62, "magnetic_order": "antiferromagnetic"}, "notes_on_the_results": {"notes": ["Within 1.5 eV of the Fermi level the density of states, per eV and atom and averaged over about 0.1 eV, is highest (1.97) at −0.80 eV. It stays above half of that from −1.53 to −0.23 eV, which reaches beyond those 1.5 eV. Within 1.5 eV of the Fermi level it is lowest (0.81) at −0.05 eV.", "The remaining notes are on the crystal's structure and ground state.", "DFT often gives a metal weak moments that the real one lacks, so this one's may not be real."]}, "run_times": {"this_property": ["Our DFT code, r²SCAN single point with density of states (16 atoms, 243 k-points, 1,280-point k-mesh for the density of states, spin-polarised): 43 s on 16 vCPUs (AMD EPYC)."]}}